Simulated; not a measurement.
{"formula": "TiO2", "space_group": "I4_1/amd", "property": "the electronic and static permittivities, Born charges and optical vibrations at Γ", "method": {"name": "the dielectric response, starting from the crystal as relaxed in HSE06", "program": "our DFT code", "run_in": "HSE06", "as_run": ["Our DFT code calculated the response to a field and the vibrations at Γ by perturbation theory in HSE06, for the relaxed crystal."], "by_quantity": ["birefringence: HSE06, of the electrons alone, at long wavelengths; in size", "refractive index: HSE06, of the electrons alone, at long wavelengths"], "in_general": "Perturbation theory gives the electronic permittivity and, except in most magnets, the Born charges. Where it can't take the ground state's functional, another stands in. Harmonic vibrations give the ions' part. Against measurements, r²SCAN's electronic permittivity was typically 5% off (HSE06's 2%), at worst 31% high or 66% low, and the top frequency 3%. Across 120 crystals, r²SCAN's static permittivity was typically 4% off below 20, and 21% above. Our DFT code gives the electrons' response and force constants. A repeat uses VASP. Our own scripts take slopes where runs give only forces or Berry phases, impose symmetry and sum rules, find the modes, and apply Gonze and Lee's formulas."}, "notes": ["Our DFT code calculated the response to a field and the vibrations at Γ by perturbation theory in HSE06, for the relaxed crystal."], "structure": {"origin_choice": 2, "cell": {"a": 3.761, "c": 9.588}, "sites": [["Ti", "4a", 0, 0.75, 0.125], ["O", "8e", 0, 0.25, 0.0812]], "relaxed_in": "HSE06", "starting_structure": "a measured one from the Crystallography Open Database"}, "values": {"electronic_permittivity": 5.29, "static_permittivity": 42.2, "refractive_index": 2.299, "birefringence": 0.06, "lowest_optical_vibration_at_Γ_in_cm⁻¹": 137, "highest_vibration_at_Γ_without_the_longitudinal_shift_in_cm⁻¹": 639, "highest_vibration_at_Γ_with_the_longitudinal_shift_in_cm⁻¹": 883}, "notes_on_the_results": {"notes": ["Electronic permittivity ε∞, with the ions held: 5.38 in the plane of a and b and 5.10 along c, with a mean of 5.29. Well below the gap and above the vibrations, the mean gives a refractive index of 2.299, and the birefringence is 0.060, with the lower index for a field along c.", "Born charges in e, as means over directions: Ti +5.97, O −2.99 (principal values −5.09, −2.77 and −1.11).", "Static permittivity, with the ions free and the cell held: 51.3 in the plane of a and b and 24.0 along c, with a mean of 42.2. Of the 36.9 that the ions add to the mean, 26.1 comes from the vibration at 248 cm⁻¹ (kinetic energy 61% O and 39% Ti), 6.30 from that at 350 cm⁻¹ (60% O and 40% Ti) and 4.53 from that at 424 cm⁻¹ (99% O). The polar vibrations' mean frequency, weighted by what each adds and taken over inverse squares, is 271 cm⁻¹.", "Optical vibrations at Γ, without the longitudinal shift, in cm⁻¹: 137 (×2), 190 (×2), 248* (×2), 350*, 394, 424* (×2), 516, 532, 565, 639 (×2). Those marked * are infrared-active. The lowest one's kinetic energy is 100% Ti, and the highest one's 100% O. With the field that a long polar wave brings, the highest frequency in any direction is 883 cm⁻¹, and that vibration's kinetic energy is 71% O and 29% Ti."]}, "run_times": {"this_calculation": ["Our DFT code, HSE06 DFPT Γ-point phonons with their ground state (6 atoms, 243 k-points): 2.6 min on 16 vCPUs (Intel Xeon).", "Our DFT code, HSE06 single point (6 atoms, 75 k-points): 7 s on 16 vCPUs (AMD EPYC).", "Our DFT code, HSE06 DFPT permittivity and Born charges with their ground state (6 atoms, 75 k-points, 144-point k-mesh for the field's response in a reduced basis, 4×4×4 k-mesh for the exact exchange in that response): 7.3 min on 16 vCPUs (AMD EPYC).", "Together these used 2.7 vCPU-hours."]}}